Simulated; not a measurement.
{"formula": "C12H11CdCl2N5O3", "space_group": "P-1", "property": "orbital make-up of the electronic states", "method": {"name": "r²SCAN+rVV10, with Löwdin's projections of the states", "program": "our DFT code", "known_error": "In our tests on 61 crystals, our DFT code and VASP agreed within 0.05 eV on a centre and 1 point on a share nine times in ten, but another choice of orbitals often changes a share by 10 to 60% of itself, and typically moves a centre by 0.1 eV, or by 0.3 for an early metal's d and 0.7 for a metal's p."}, "notes": ["Our DFT code projects the states on free atoms' orbitals, made orthogonal by Löwdin's method, and our own script averages over energy, so counts and shares are approximate.", "A shell's centre is the mean energy of the middle 80% of its filled states, over all its element's atoms, and its marks are the means around their 10% and 90% points. Its count includes its share of the bonds, so a formally empty shell has one too.", "In our tests against measurement (in arXiv:1505.05245 and arXiv:2007.11150), r²SCAN put the d states of Zn and Cd 1.6 to 3.2 eV too high.", "Energies are from the valence-band top, and states are counted down to −12 eV, or −17 for Cd 4d. A shell may have gaps between its marks, so its centre is a mean and needn't be a level. Weight in a distant band can pull a mark far out, and the centre too.", "The shares of the highest filled and the lowest empty state are means over any states that are degenerate with them. Those within 0.3 eV can differ, since a flatter band nearby can outweigh that state.", "The rest of the states lies in shells that aren't named, such as most elements' outer s, or in no orbital, as between the atoms. Most metals' empty p shells aren't projected on, so their neighbours' counts and shares take in part of that weight.", "The remaining notes are on the crystal's structure and ground state.", "The gap in r²SCAN+rVV10 is typically 20 to 30% too narrow, by our tests."], "caution": "Some of these results are doubtful; see the notes after them.", "structure": {"cell": {"a": 7.153, "b": 9.149, "c": 11.325, "alpha": 82.58, "beta": 90.02, "gamma": 88.43}, "sites": [["Cd", "2i", 0.2498, 0.4171, 0.4957], ["C", "2i", 0.0755, -0.0003, 0.7284], ["C", "2i", 0.1076, 0.144, 0.6801], ["C", "2i", 0.1283, 0.8873, 0.6631], ["C", "2i", 0.2132, 0.9217, 0.5531], ["C", "2i", 0.2231, 0.5755, 0.076], ["C", "2i", 0.2272, 0.4652, 0.0018], ["C", "2i", 0.2421, 0.0693, 0.511], ["C", "2i", 0.3167, 0.5173, 0.8956], ["C", "2i", 0.3318, 0.8314, 0.0662], ["C", "2i", 0.3369, 0.1101, 0.3976], ["C", "2i", 0.367, 0.6598, 0.9068], ["C", "2i", 0.4713, 0.7624, 0.8233], ["O", "2i", 0.0862, 0.2894, 0.1288], ["O", "2i", 0.1642, 0.2381, 0.9527], ["O", "2i", 0.5039, 0.8901, 0.8353], ["N", "2i", 0.1548, 0.3224, 0.0296], ["N", "2i", 0.1873, 0.1776, 0.5743], ["N", "2i", 0.3072, 0.6928, 0.0175], ["N", "2i", 0.3727, 0.2472, 0.3692], ["N", "2i", 0.4676, 0.3042, 0.2734], ["H", "2i", 0.0103, 0.9755, 0.8147], ["H", "2i", 0.0692, 0.2366, 0.7268], ["H", "2i", 0.1026, 0.7737, 0.6969], ["H", "2i", 0.1651, 0.5759, 0.164], ["H", "2i", 0.2569, 0.836, 0.5002], ["H", "2i", 0.2589, 0.9215, 0.0109], ["H", "2i", 0.2756, 0.8182, 0.156], ["H", "2i", 0.3383, 0.4559, 0.8215], ["H", "2i", 0.3775, 0.0249, 0.3436], ["H", "2i", 0.4796, 0.8558, 0.0693], ["H", "2i", 0.4841, 0.4142, 0.2739], ["Cl", "2i", 0.0463, 0.5256, 0.648], ["Cl", "2i", 0.433, 0.6217, 0.3687]], "relaxed_in": "r²SCAN+rVV10", "starting_structure": "a measured one from the Crystallography Open Database"}, "values": {"filled_shells": {"Cd 4d": {"electrons_per_atom": 10.0, "centre_eV": -6.86, "lower_mark_eV": -7.2, "upper_mark_eV": -5.9}, "C 2p": {"electrons_per_atom": 2.7, "centre_eV": -5.13, "lower_mark_eV": -9.6, "upper_mark_eV": -1.1}, "O 2p": {"electrons_per_atom": 4.5, "centre_eV": -3.3, "lower_mark_eV": -8.0, "upper_mark_eV": -0.9}, "N 2p": {"electrons_per_atom": 3.0, "centre_eV": -5.51, "lower_mark_eV": -9.7, "upper_mark_eV": -1.0}, "H 1s": {"electrons_per_atom": 0.7, "centre_eV": -6.12, "lower_mark_eV": -10.3, "upper_mark_eV": -3.3}, "Cl 3p": {"electrons_per_atom": 5.7, "centre_eV": -1.82, "lower_mark_eV": -3.5, "upper_mark_eV": -0.9}}, "shares_within_0.3_eV_of_the_valence_band_top_percent": {"C 2p": 70, "N 2p": 24, "O 2p": 5, "Cl 3p": 1, "the rest": 1}, "shares_within_0.3_eV_of_the_conduction_band_bottom_percent": {"O 2p": 38, "N 2p": 29, "C 2p": 29, "the rest": 3}, "shares_of_the_highest_filled_state_percent": {"C 2p": 77, "N 2p": 16, "O 2p": 5, "Cl 3p": 1, "the rest": 1}, "shares_of_the_lowest_empty_state_percent": {"O 2p": 44, "N 2p": 28, "C 2p": 23, "H 1s": 1, "the rest": 3}}, "ground_state": {"method": "r²SCAN+rVV10", "program": "our DFT code", "energy_above_hull_meV_per_atom": 327, "magnetic_order": "none"}, "notes_on_the_results": {"notes": ["What a shell has below the lowest energy that is counted, as in the 2s bands of N, O and F, is left out, so its count can be short. That limit may run through a band here, so the marks and centres of H 1s may depend on it.", "The remaining notes are on the crystal's structure and ground state.", "Its volume ends 6% smaller than in the measured structure from which it began. The calculation leaves out thermal and zero-point expansion."]}, "run_times": {"this_property": ["Our DFT code, r²SCAN+rVV10 single point with density of states (68 atoms, 36 k-points, 240-point k-mesh for the density of states): 3.2 min on 16 vCPUs (AMD EPYC)."]}}